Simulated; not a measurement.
{"material": "amorphous Si₅₆Al₃₀B₁₄ oxide", "family": "silicate glasses and oxynitrides", "design": {"base": "Si", "second": "B", "second_percent": 14, "third": "Al", "third_percent": 30, "fourth": null, "fourth_percent": 0, "nitrogen": 0}, "nominal_atomic_percent": {"Al": 10.79, "B": 5.04, "O": 64.03, "Si": 20.14}, "method": "One cell of this glass, which learned potentials quenched from the melt and DFT then relaxed. One cell's values scatter about the glass's. Springs kept the hot anions from pairing. So fast a quench leaves more disorder than a real glass has, and the composition may really crystallise or unmix. VASP then calculated the cells in r²SCAN+rVV10 at one k-point, without spin. A cell counts as relaxed if no force is over 0.15 eV/Å. A learned potential proposes how the ions follow a strain or a field, and directions in which it slides are pinned. That can leave one cell's modulus a fifth too high. The moduli are Voigt's averages, an upper bound. Neighbours are counted within 1.32 times the cation's usual distance to its three nearest anions, and their means are over the cations. The mean bond length averages each kind of bond's median. The formation energy is from the elements' crystals and molecules, whose runs had their own cutoff and k-meshes, with no correction. The electrons' responses are plain r²SCAN's. The spectrum is of independent electrons on a finer mesh, with the empty bands raised by HSE06's shift. Tauc's line is fitted where α is 30,000 to 200,000 per cm, and no gap is given where it ends well below the cells' lowest transitions. The index is at 633 nm, from ε∞ in a finite field, with that spectrum's dispersion.", "check_against_measurements": {"summary": "Against measurements on dense films and bulk glasses of oxides and oxynitrides, this method's mean error, and its root-mean-square error in a change, were: density 1% low and 5% (45 cases); Young's modulus 18% low and 21% (29 cases); index 1% high and 3% (34 cases); dielectric constant κ 3% low and 37% (76 cases); Tauc gap 13% low and 23% (31 cases, and 1 with no value). Over amorphous materials of all sorts, they were 1% high and 2% for 50 bond lengths, and 1% high and 13% for 53 coordination numbers. No formation energy or thermal conductivity was compared.", "properties": {"density": {"bar": "met", "least_change_taken_as_resolved": "12%"}, "Young's modulus": {"bar": "missed, with an error in a change of 21% (23% among films), against a bar of 11% and 64% for predicting no change", "least_change_taken_as_resolved": "26%"}, "refractive index": {"bar": "missed, with an error in a change of 4.1% among films, against a bar of 3.5% and 19% for predicting no change", "least_change_taken_as_resolved": "7%"}, "dielectric constant κ": {"bar": "missed, with an error in a change of 37% (45% among films), against a bar of 15% and 90% for predicting no change", "least_change_taken_as_resolved": "45%"}, "Tauc gap": {"bar": "missed, with an error in a change of 23%, against a bar of 9% and 39% for predicting no change", "least_change_taken_as_resolved": "26%"}, "mean bond length": {"bar": "missed, with an error in a change of 2.7% among films, against a bar of 2% and 22% for predicting no change", "least_change_taken_as_resolved": "4%"}, "mean coordination number": {"bar": "missed, with an error in a change of 13% (15% among films), against a bar of 10% and 69% for predicting no change", "least_change_taken_as_resolved": "17%"}}}, "atoms_in_the_cell": {"Al": 11, "B": 5, "O": 66, "Si": 21}, "density_g_per_cm3": 2.31, "youngs_modulus_gpa": 70.17, "mean_coordination": 3.946, "mean_bond_length_angstrom": 1.644, "formation_energy_ev_per_atom": -2.939, "bulk_modulus_gpa": 38.638, "shear_modulus_gpa": 29.303, "failures": [], "structure_from_the_learned_potential": {"cubic_cell_side_angstrom": 11.3, "positions_angstrom": {"Al": [[3.529, 10.556, 6.242], [5.124, 6.025, 9.97], [8.66, 3.226, 4.096], [0.252, 9.369, 3.182], [3.991, 8.662, 0.061], [2.166, 0.486, 3.806], [1.246, 1.303, 6.996], [4.068, 6.8, 4.176], [3.169, 9.321, 3.335], [8.636, 2.497, 8.789], [8.503, 11.028, 8.835]], "B": [[6.527, 8.301, 1.094], [4.485, 4.159, 0.837], [7.103, 0.991, 10.935], [8.175, 6.726, 10.065], [6.597, 5.822, 0.678]], "O": [[10.068, 3.346, 9.115], [8.948, 1.058, 7.694], [7.474, 2.279, 3.324], [10.281, 6.07, 6.793], [9.72, 0.176, 5.288], [9.977, 9.522, 2.526], [3.815, 1.222, 0.555], [7.239, 0.332, 5.8], [0.029, 5.22, 3.374], [7.919, 6.828, 5.965], [4.799, 8.498, 3.592], [2.897, 8.312, 1.582], [9.657, 9.861, 9.276], [6.299, 4.688, 6.252], [0.26, 9.655, 4.894], [7.221, 10.187, 8.04], [3.073, 9.064, 6.869], [0.976, 3.693, 10.5], [7.318, 1.613, 0.799], [7.818, 8.832, 1.108], [5.496, 9.094, 0.823], [10.222, 2.889, 3.352], [6.008, 0.253, 10.628], [1.697, 10.354, 2.799], [8.724, 2.636, 5.737], [5.046, 11.193, 7.044], [2.958, 0.873, 6.918], [3.285, 4.086, 0.209], [2.5, 8.1, 4.463], [1.013, 0.91, 5.115], [1.535, 5.925, 0.797], [0.273, 11.178, 7.202], [9.51, 6.645, 2.068], [4.836, 3.311, 1.827], [1.169, 3.487, 1.787], [1.345, 7.102, 6.77], [6.879, 6.373, 10.438], [3.441, 10.721, 4.522], [3.787, 6.59, 5.884], [3.628, 10.193, 10.602], [5.447, 0.844, 2.539], [7.235, 3.392, 8.423], [7.614, 4.975, 1.089], [6.0, 6.664, 4.45], [8.108, 1.092, 9.948], [7.611, 8.752, 3.68], [0.657, 7.601, 2.651], [8.383, 7.537, 9.008], [4.067, 1.154, 9.278], [2.999, 1.741, 3.025], [11.052, 7.599, 8.808], [6.085, 9.2, 5.762], [10.159, 4.325, 1.133], [5.345, 5.093, 0.279], [9.561, 8.584, 6.904], [0.726, 5.145, 8.468], [3.155, 6.073, 2.879], [7.862, 11.069, 2.561], [5.005, 2.653, 7.268], [6.337, 6.971, 1.43], [8.072, 4.873, 4.23], [5.118, 4.977, 8.617], [9.227, 6.249, 10.794], [1.055, 2.625, 8.013], [10.122, 7.366, 4.523], [4.068, 7.295, 10.33]], "Si": [[1.712, 4.298, 0.478], [9.116, 5.527, 0.947], [4.34, 1.298, 7.732], [9.475, 7.228, 6.006], [11.204, 10.986, 5.65], [2.652, 7.719, 6.092], [4.233, 1.788, 2.017], [4.36, 0.297, 10.653], [8.652, 1.101, 6.061], [6.524, 10.478, 6.66], [11.04, 3.885, 2.444], [10.647, 6.65, 3.192], [9.686, 8.438, 8.558], [0.246, 6.468, 7.746], [2.119, 6.897, 1.956], [8.384, 9.557, 2.442], [5.939, 3.979, 7.679], [7.041, 1.137, 2.35], [7.107, 5.627, 5.235], [6.237, 8.354, 4.37], [0.337, 3.671, 9.012]]}}, "structure_relaxed_by_dft": {"cubic_cell_side_angstrom": 11.281, "positions_angstrom": {"Al": [[3.529, 10.536, 6.226], [5.11, 6.025, 9.946], [8.655, 3.223, 4.105], [0.265, 9.357, 3.146], [3.962, 8.655, 0.052], [2.164, 0.489, 3.801], [1.232, 1.287, 6.977], [4.067, 6.795, 4.154], [3.176, 9.31, 3.314], [8.62, 2.485, 8.785], [8.493, 11.004, 8.839]], "B": [[6.495, 8.297, 1.089], [4.482, 4.154, 0.835], [7.085, 1.004, 10.927], [8.166, 6.715, 10.039], [6.582, 5.82, 0.669]], "O": [[10.04, 3.353, 9.104], [8.933, 1.045, 7.693], [7.465, 2.271, 3.348], [10.24, 6.057, 6.808], [9.694, 0.159, 5.279], [9.969, 9.502, 2.503], [3.807, 1.238, 0.564], [7.219, 0.342, 5.805], [0.027, 5.203, 3.377], [7.895, 6.839, 5.955], [4.8, 8.489, 3.574], [2.886, 8.302, 1.571], [9.65, 9.842, 9.29], [6.301, 4.682, 6.242], [0.261, 9.622, 4.863], [7.213, 10.162, 8.039], [3.056, 9.049, 6.852], [0.974, 3.669, 10.482], [7.297, 1.632, 0.81], [7.796, 8.817, 1.091], [5.46, 9.093, 0.835], [10.212, 2.866, 3.362], [5.992, 0.261, 10.618], [1.705, 10.346, 2.784], [8.731, 2.636, 5.744], [5.034, 11.172, 7.044], [2.945, 0.865, 6.906], [3.278, 4.08, 0.216], [2.508, 8.086, 4.437], [1.003, 0.902, 5.106], [1.516, 5.907, 0.794], [0.272, 11.13, 7.187], [9.496, 6.636, 2.068], [4.839, 3.314, 1.832], [1.173, 3.468, 1.791], [1.326, 7.073, 6.716], [6.864, 6.381, 10.417], [3.438, 10.703, 4.509], [3.789, 6.583, 5.865], [3.608, 10.191, 10.586], [5.439, 0.84, 2.551], [7.211, 3.362, 8.409], [7.603, 4.971, 1.085], [5.993, 6.649, 4.432], [8.093, 1.095, 9.941], [7.608, 8.738, 3.665], [0.662, 7.585, 2.648], [8.383, 7.523, 8.979], [4.06, 1.175, 9.265], [2.996, 1.754, 3.039], [11.062, 7.593, 8.794], [6.073, 9.188, 5.749], [10.144, 4.311, 1.142], [5.337, 5.084, 0.266], [9.563, 8.588, 6.894], [0.74, 5.131, 8.453], [3.156, 6.053, 2.86], [7.855, 11.051, 2.545], [4.986, 2.652, 7.236], [6.307, 6.965, 1.428], [8.079, 4.873, 4.225], [5.107, 4.963, 8.605], [9.216, 6.232, 10.771], [1.035, 2.606, 7.993], [10.106, 7.347, 4.525], [4.048, 7.284, 10.314]], "Si": [[1.706, 4.281, 0.477], [9.107, 5.517, 0.946], [4.323, 1.3, 7.715], [9.457, 7.223, 6.007], [11.18, 10.944, 5.632], [2.642, 7.702, 6.069], [4.23, 1.794, 2.031], [4.347, 0.311, 10.638], [8.641, 1.098, 6.06], [6.511, 10.458, 6.66], [11.027, 3.863, 2.451], [10.632, 6.638, 3.193], [9.691, 8.429, 8.55], [0.252, 6.451, 7.731], [2.114, 6.883, 1.946], [8.376, 9.538, 2.422], [5.926, 3.968, 7.661], [7.033, 1.14, 2.358], [7.1, 5.625, 5.222], [6.234, 8.34, 4.357], [0.333, 3.659, 8.996]]}}, "run_times": ["melt and quench on the learned potential PET-MAD-S 1.6 (with VASP's single points, to correct its pressure), 6 runs (100 to 103 atoms): 4,350 to 5,046 s each on 4 vCPUs (AMD EPYC).", "r²SCAN+rVV10 relaxation in VASP, 6 runs (100 to 103 atoms): 171 to 663 s each on 16 vCPUs (AMD EPYC, Intel Xeon).", "r²SCAN response to a field in VASP, 4 runs (100 to 103 atoms): 861 to 1,732 s each on 16 vCPUs (AMD EPYC).", "r²SCAN+rVV10 force constants in VASP, 4 runs (100 to 103 atoms): 356 to 665 s each on 16 vCPUs (AMD EPYC, Intel Xeon).", "r²SCAN+rVV10 elastic constants in VASP, 5 runs (100 to 103 atoms): 601 to 1,463 s each on 16 vCPUs (AMD EPYC, Intel Xeon).", "HSE06 levels in VASP, 4 runs (100 to 103 atoms): 77 to 172 s each on 16 vCPUs (AMD EPYC).", "r²SCAN optical spectrum in VASP, 4 runs (100 to 103 atoms): 341 to 457 s each on 16 vCPUs (AMD EPYC, Intel Xeon).", "r²SCAN+rVV10 elastic constants in VASP, with no result: 625 s on 16 vCPUs (Intel Xeon)."]}